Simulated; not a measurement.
{"series": "Light impurities in Ta₂C, between the sites", "what_changes": "the guest", "about": "These values are gathered from the members' own records, and the series may have further members that aren't given here. A pair of members is compared in the methods that have both. The methods disagree on it if two put it in opposite orders, each by more than any stated margin, and it's otherwise too close to tell if one is within that margin. Signs are counted likewise. A percentage is null where the mean size is within the margin. Agreement between methods doesn't show that they're right.", "quantities": [{"quantity": "the static solution energy from the guest's element, in eV", "methods_and_checks": ["Calculated in VASP, in an ideal crystal, at r²SCAN's structures, which began from learned potentials' searches. The other methods are single points. We found no sound measurement for this sort of guest and host, so these values are unchecked."], "members": [{"member": "H", "note": "The guest's element is taken as H₂ gas.", "r²SCAN": -0.22, "r²SCAN+rVV10": -0.25, "PBEsol": -0.48, "RPBE": -0.11}, {"member": "B", "note": "The guest's element is taken as α-rhombohedral B.", "r²SCAN": 0.29, "r²SCAN+rVV10": 0.29, "PBEsol": -0.09, "RPBE": 0.11}, {"member": "N", "note": "The guest's element is taken as N₂ gas.", "r²SCAN": -1.17, "r²SCAN+rVV10": -1.33, "PBEsol": -1.65, "RPBE": -0.66}, {"member": "O", "note": "The guest's element is taken as O₂ gas.", "r²SCAN": -2.29, "r²SCAN+rVV10": -2.38, "PBEsol": -2.43, "RPBE": -1.64}, {"member": "F", "note": "The guest's element is taken as F₂ gas.", "r²SCAN": -0.98, "r²SCAN+rVV10": -1.06, "PBEsol": -0.85, "RPBE": -0.3}, {"member": "Cl", "note": "The guest's element is taken as Cl₂ gas. In its lowest form the guest has taken a host atom's site, and pushed that atom out. This crystal has empty places, and in the lowest interstitial at least one of its atoms has left its own site, which may take a high barrier. The values assume that such an atom stays near, though it may go off altogether and leave the guest with a vacancy. By the quicker settings, the guest in the undisturbed crystal lies about 0.4 eV higher, and would have a higher solution energy, a stronger binding to vacancies and perhaps a lower barrier, by up to that much. Its own record lists a doubt.", "r²SCAN": 4.68, "r²SCAN+rVV10": 4.49, "PBEsol": 3.64, "RPBE": 4.82}], "agreement": {"margin": 0.03, "all methods": {"on_each_member's_sign": {"agree": 5, "disagree": 1}, "on_each_pair's_order": {"agree": 15, "disagree": 0}}, "r²SCAN+rVV10 against r²SCAN": {"on_each_member's_sign": {"agree": 6, "disagree": 0}, "on_each_pair's_order": {"agree": 15, "disagree": 0}, "mean_difference": -0.0917, "mean_absolute_difference_as_percent_of_the_mean_size": 5.7, "mean_absolute_difference_in_changes_between_members_as_percent_of_their_mean_size": 3.4}, "PBEsol against r²SCAN": {"on_each_member's_sign": {"agree": 5, "disagree": 1}, "on_each_pair's_order": {"agree": 15, "disagree": 0}, "mean_difference": -0.362, "mean_absolute_difference_as_percent_of_the_mean_size": 25.2, "mean_absolute_difference_in_changes_between_members_as_percent_of_their_mean_size": 17.5}, "RPBE against r²SCAN": {"on_each_member's_sign": {"agree": 6, "disagree": 0}, "on_each_pair's_order": {"agree": 15, "disagree": 0}, "mean_difference": 0.318, "mean_absolute_difference_as_percent_of_the_mean_size": 23.6, "mean_absolute_difference_in_changes_between_members_as_percent_of_their_mean_size": 15.7}}}, {"quantity": "the static migration barrier in the easiest direction, in eV", "methods_and_checks": [{"for": ["H"], "about": "Calculated in VASP, in an ideal crystal, at r²SCAN's structures, which began from learned potentials' searches. The other methods are single points. A check against measurements of hydrogen in compounds had too few cases for a verdict."}, {"for": ["B", "N", "O"], "about": "Calculated in VASP, in an ideal crystal, at r²SCAN's structures, which began from learned potentials' searches. The other methods are single points. A check against measurements of B, C, N or O in compounds had too few cases for a verdict."}, {"for": ["F", "Cl"], "about": "Calculated in VASP, in an ideal crystal, at r²SCAN's structures, which began from learned potentials' searches. The other methods are single points. We found no sound measurement for this sort of guest and host, so these values are unchecked."}], "members": [{"member": "H", "r²SCAN": 0.47, "r²SCAN+rVV10": 0.48, "PBEsol": 0.43, "RPBE": 0.42}, {"member": "B", "note": "Its own record lists a doubt.", "r²SCAN": 3.72, "r²SCAN+rVV10": 3.77, "PBEsol": 3.91, "RPBE": 3.64}, {"member": "N", "note": "Its own record lists a doubt.", "r²SCAN": 2.52, "r²SCAN+rVV10": 2.6, "PBEsol": 2.72, "RPBE": 2.33}, {"member": "O", "note": "Its own record lists a doubt.", "r²SCAN": 1.83, "r²SCAN+rVV10": 1.84, "PBEsol": 1.74, "RPBE": 1.57}, {"member": "F", "note": "Its own record lists a doubt.", "r²SCAN": 1.8, "r²SCAN+rVV10": 1.81, "PBEsol": 1.69, "RPBE": 1.6}, {"member": "Cl", "note": "In its lowest form the guest has taken a host atom's site, and pushed that atom out. This crystal has empty places, and in the lowest interstitial at least one of its atoms has left its own site, which may take a high barrier. The values assume that such an atom stays near, though it may go off altogether and leave the guest with a vacancy. By the quicker settings, the guest in the undisturbed crystal lies about 0.4 eV higher, and would have a higher solution energy, a stronger binding to vacancies and perhaps a lower barrier, by up to that much. With vacancies in equilibrium, r²SCAN has at most about 10^-4 of the guests as interstitials at 400 °C. Its own record lists a doubt.", "r²SCAN": 2.33, "r²SCAN+rVV10": 2.4, "PBEsol": 2.67, "RPBE": 2.2}], "agreement": {"margin": 0.03, "all methods": {"on_each_member's_sign": {"agree": 6, "disagree": 0}, "on_each_pair's_order": {"agree": 14, "disagree": 0, "too_close_to_tell": 1}}, "r²SCAN+rVV10 against r²SCAN": {"on_each_member's_sign": {"agree": 6, "disagree": 0}, "on_each_pair's_order": {"agree": 14, "disagree": 0, "too_close_to_tell": 1}, "mean_difference": 0.0383, "mean_absolute_difference_as_percent_of_the_mean_size": 1.8, "mean_absolute_difference_in_changes_between_members_as_percent_of_their_mean_size": 3.0}, "PBEsol against r²SCAN": {"on_each_member's_sign": {"agree": 6, "disagree": 0}, "on_each_pair's_order": {"agree": 14, "disagree": 0, "too_close_to_tell": 1}, "mean_difference": 0.0817, "mean_absolute_difference_as_percent_of_the_mean_size": 7.7, "mean_absolute_difference_in_changes_between_members_as_percent_of_their_mean_size": 17.7}, "RPBE against r²SCAN": {"on_each_member's_sign": {"agree": 6, "disagree": 0}, "on_each_pair's_order": {"agree": 14, "disagree": 0, "too_close_to_tell": 1}, "mean_difference": -0.152, "mean_absolute_difference_as_percent_of_the_mean_size": 7.2, "mean_absolute_difference_in_changes_between_members_as_percent_of_their_mean_size": 7.8}}}, {"quantity": "log₁₀ of a lone interstitial's diffusivity in m²/s, in the fastest direction at 400 °C, by transition-state theory with the guest's own vibrations", "methods_and_checks": [{"for": ["H"], "about": "Calculated in VASP, in an ideal crystal, at r²SCAN's structures, which began from learned potentials' searches. The other methods are single points. A check against measurements of hydrogen in compounds had too few cases for a verdict."}, {"for": ["B", "N", "O"], "about": "Calculated in VASP, in an ideal crystal, at r²SCAN's structures, which began from learned potentials' searches. The other methods are single points. A check against measurements of B, C, N or O in compounds had too few cases for a verdict."}, {"for": ["F", "Cl"], "about": "Calculated in VASP, in an ideal crystal, at r²SCAN's structures, which began from learned potentials' searches. The other methods are single points. We found no sound measurement for this sort of guest and host, so these values are unchecked."}], "members": [{"member": "H", "r²SCAN": -9.7, "r²SCAN+rVV10": -9.8, "PBEsol": -9.8, "RPBE": -9.4}, {"member": "B", "note": "Its own record lists a doubt.", "r²SCAN": -33.6, "r²SCAN+rVV10": -34.0, "PBEsol": -34.8, "RPBE": -32.8}, {"member": "N", "note": "Its own record lists a doubt.", "r²SCAN": -25.0, "r²SCAN+rVV10": -25.5, "PBEsol": -26.5, "RPBE": -23.6}, {"member": "O", "note": "Its own record lists a doubt.", "r²SCAN": -19.8, "r²SCAN+rVV10": -20.1, "PBEsol": -19.3, "RPBE": -17.8}, {"member": "F", "note": "Its own record lists a doubt.", "r²SCAN": -19.6, "r²SCAN+rVV10": -19.7, "PBEsol": -18.7, "RPBE": -18.1}, {"member": "Cl", "note": "In its lowest form the guest has taken a host atom's site, and pushed that atom out. This crystal has empty places, and in the lowest interstitial at least one of its atoms has left its own site, which may take a high barrier. The values assume that such an atom stays near, though it may go off altogether and leave the guest with a vacancy. By the quicker settings, the guest in the undisturbed crystal lies about 0.4 eV higher, and would have a higher solution energy, a stronger binding to vacancies and perhaps a lower barrier, by up to that much. With vacancies in equilibrium, r²SCAN has at most about 10^-4 of the guests as interstitials at 400 °C. Its own record lists a doubt.", "r²SCAN": -25.0, "r²SCAN+rVV10": -25.5, "PBEsol": -27.2, "RPBE": -23.9}], "agreement": {"margin": 0.3, "all methods": {"on_each_member's_sign": {"agree": 6, "disagree": 0}, "on_each_pair's_order": {"agree": 13, "disagree": 0, "too_close_to_tell": 2}}, "r²SCAN+rVV10 against r²SCAN": {"on_each_member's_sign": {"agree": 6, "disagree": 0}, "on_each_pair's_order": {"agree": 13, "disagree": 0, "too_close_to_tell": 2}, "mean_difference": -0.317, "mean_absolute_difference_as_percent_of_the_mean_size": 1.4, "mean_absolute_difference_in_changes_between_members_as_percent_of_their_mean_size": 2.3}, "PBEsol against r²SCAN": {"on_each_member's_sign": {"agree": 6, "disagree": 0}, "on_each_pair's_order": {"agree": 13, "disagree": 0, "too_close_to_tell": 2}, "mean_difference": -0.6, "mean_absolute_difference_as_percent_of_the_mean_size": 4.8, "mean_absolute_difference_in_changes_between_members_as_percent_of_their_mean_size": 16.0}, "RPBE against r²SCAN": {"on_each_member's_sign": {"agree": 6, "disagree": 0}, "on_each_pair's_order": {"agree": 13, "disagree": 0, "too_close_to_tell": 2}, "mean_difference": 1.18, "mean_absolute_difference_as_percent_of_the_mean_size": 5.4, "mean_absolute_difference_in_changes_between_members_as_percent_of_their_mean_size": 7.7}}}]}